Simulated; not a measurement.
{"formula": "LaAu2Ga2", "space_group": "P4/nmm", "property": "electric field gradients and quadrupole couplings", "method": {"name": "r²SCAN", "program": "dft", "known_error": "These runs use's own PAW data, which differ from the ground state's."}, "notes": ["The gradients are for atoms at rest. Vzz is the tensor's principal value of largest size. A coupling is the size of eQVzz/h, for the isotope's tabulated quadrupole moment Q (Stone, IAEA, INDC(NDS)-0833, 2021). A site's number counts its element's sites in the structure's order.", "Spin–orbit coupling is left out, which can move the gradients at and beside Au. In our tests it moved some heavy elements' by next to nothing, and Bi's in Bi₂Se₃ by over half."], "caution": "Some of these results are doubtful; see the notes after them.", "values": {"sites": {"La": {"Vzz_1e21_V_per_m2": 4.77, "asymmetry": 0.0, "isotope": "139La", "quadrupole_coupling_size_MHz": 23.8, "highest_NQR_line_MHz": 5.09}, "Au1": {"Vzz_1e21_V_per_m2": -5.98, "asymmetry": 0.0, "Vzz_axis": "along c", "isotope": "197Au", "quadrupole_coupling_size_MHz": 79.0, "highest_NQR_line_MHz": 39.5}, "Au2": {"Vzz_1e21_V_per_m2": 2.87, "asymmetry": 0.0, "Vzz_axis": "along c (towards a neighbouring Ga)", "isotope": "197Au", "quadrupole_coupling_size_MHz": 38.0, "highest_NQR_line_MHz": 19.0}, "Ga1": {"Vzz_1e21_V_per_m2": -3.93, "asymmetry": 0.0, "isotope": "69Ga", "quadrupole_coupling_size_MHz": 16.3, "highest_NQR_line_MHz": 8.13}, "Ga2": {"Vzz_1e21_V_per_m2": -0.03}}}, "structure": {"origin_choice": 2, "cell": {"a": 4.467, "c": 10.436}, "sites": [["La", "2c", 0.25, 0.25, 0.2507], ["Au", "2a", 0.75, 0.25, 0], ["Au", "2c", 0.25, 0.25, 0.6282], ["Ga", "2b", 0.75, 0.25, 0.5], ["Ga", "2c", 0.25, 0.25, 0.8699]], "relaxed_in": "r²SCAN", "starting_structure": "a calculated one from the Alexandria database"}, "ground_state": {"method": "r²SCAN", "program": "dft", "energy_above_hull_meV_per_atom": 0, "magnetic_order": "none"}, "notes_on_the_results": {"notes": ["By Löwdin's projections in the DFT code, Au1's d orbitals hold 9.59 electrons, and dxy + dx²−y² − (dxz + dyz)/2 − dz² is +0.02, with z along the axis of Vzz; Au2's d orbitals hold 9.51 electrons, and dxy + dx²−y² − (dxz + dyz)/2 − dz² is −0.01, with z along the axis of Vzz. These counts move charge from anions to cations, so they compare only between sites with like neighbours, and to about 0.03 electron. A positive imbalance makes Vzz more positive, but uneven p orbitals, which aren't counted, often outweigh it.", "The gradient at Au1 and Au2 is less sure than the known error says. Those of linear gold(I) were 11 to 38% too small, and those of square-planar gold(III) up to 1.9 mm/s off, most of all where the measured one is near zero.", "At La, Ga1 and Ga2, a coarser mesh of k-points may change the gradient by up to a quarter, or by 0.04 × 10²¹ V/m² where it is small.", "At Ga2 the asymmetry comes out as 0.00, and 69Ga's coupling and highest NQR line as 0.124 and 0.062 MHz. Only Vzz is given as a value, and it shows only that the gradient is near zero, since in a metal so small a one may be mostly the k-mesh's noise."]}, "run_times": {"this_property": ["r²SCAN single point with electric field gradients (10 atoms, 1,960 k-points): 84 s on 4 vCPUs (Intel Xeon).", "r²SCAN single point with electric field gradients on a coarser k-mesh as a check (10 atoms, 864 k-points): 73 s on 4 vCPUs (Intel Xeon).", "r²SCAN single point (10 atoms, 432 k-points): 29 s on 4 vCPUs (AMD EPYC).", "Together these used 12 vCPU-minutes."]}}